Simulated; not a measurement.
{"formula": "Zr5CS5", "space_group": "C2/m", "property": "orbital make-up of the electronic states", "method": {"name": "r²SCAN, with Löwdin's projections of the states", "program": "our DFT code", "known_error": "In our tests on 61 crystals, our DFT code and VASP agreed within 0.05 eV on a centre and 1 point on a share nine times in ten, but another choice of orbitals often changes a share by 10 to 60% of itself, and typically moves a centre by 0.1 eV, or by 0.3 for an early metal's d and 0.7 for a metal's p."}, "notes": ["Our DFT code projects the states on free atoms' orbitals, made orthogonal by Löwdin's method, and our own script averages over energy, so counts and shares are approximate.", "A shell's centre is the mean energy of the middle 80% of its filled states, over all its element's atoms, and its marks are the means around their 10% and 90% points. Its count includes its share of the bonds, so a formally empty shell has one too.", "Energies are from the Fermi level, and states are counted down to −17 eV. A shell may have gaps between its marks, so its centre is a mean and needn't be a level. Weight in a distant band can pull a mark far out, and the centre too.", "Densities of states are of both spins, and are converged to about 5%, except beside narrow peaks and in dips. Those at the Fermi level are averaged over about 0.1 eV, so beside a steep edge they take in its tail.", "The rest of the states lies in shells that aren't named, such as most elements' outer s, or in no orbital, as between the atoms. Most metals' empty p shells aren't projected on, so their neighbours' counts and shares take in part of that weight."], "values": {"filled_shells": {"Zr 4d": {"electrons_per_atom": 3.0, "centre_eV": null, "lower_mark_eV": null, "upper_mark_eV": -0.7}, "C 2p": {"electrons_per_atom": 3.3, "centre_eV": -3.97, "lower_mark_eV": -5.1, "upper_mark_eV": -3.3}, "S 3p": {"electrons_per_atom": 4.6, "centre_eV": -5.15, "lower_mark_eV": -6.7, "upper_mark_eV": -3.4}}, "states_at_the_fermi_level_per_eV_per_atom": 0.28, "mean_states_per_eV_per_atom_in_ranges_from_the_fermi_level": {"−1.5 to 0 eV": 0.27, "−0.3 to 0 eV": 0.24, "0 to 0.3 eV": 0.39, "0 to 1.5 eV": 0.71}, "shares_at_the_fermi_level_percent": {"Zr 4d": 80, "S 3p": 11, "C 2p": 2, "the rest": 7}, "states_at_the_fermi_level_per_eV_per_atom_of_its_element": {"Zr 4d": 0.5, "C 2p": 0.047, "S 3p": 0.07}}, "structure": {"cell": {"a": 11.489, "b": 5.108, "c": 7.27, "beta": 108.61}, "sites": [["Zr", "2a", 0, 0, 0], ["Zr", "4i", 0.3509, 0, 0.1434], ["Zr", "4i", 0.3571, 0, 0.7073], ["C", "2b", 0, 0.5, 0], ["S", "2d", 0, 0.5, 0.5], ["S", "4i", 0.1631, 0, 0.8196], ["S", "4i", 0.1749, 0, 0.3343]], "relaxed_in": "r²SCAN", "starting_structure": "a calculated one from the Alexandria database"}, "ground_state": {"method": "r²SCAN", "program": "our DFT code", "energy_above_hull_meV_per_atom": 62, "magnetic_order": "none"}, "notes_on_the_results": {"notes": ["Part of Zr 4d lies far down, among the s bands, which pull its lower mark down to −9.9 eV, and can pull its centre too, which comes out at −3.94 eV, so neither is given as a value.", "Within 1.5 eV of the Fermi level the density of states, per eV and atom and averaged over about 0.1 eV, is highest (1.00) at +1.15 eV. Within 1.5 eV of the Fermi level it is lowest (0.18) at −0.45 eV."]}, "run_times": {"this_property": ["Our DFT code, r²SCAN single point with density of states (11 atoms, 320 k-points, 1,960-point k-mesh for the density of states): 42 s on 16 vCPUs (AMD EPYC)."]}}